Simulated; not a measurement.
{"series": "Guests put into the same voids of amorphous W₃₆Si₁₄N₅₀, in which only the guest changes", "guest": "Au", "host": "amorphous W₃₆Si₁₄N₅₀", "what": "One extra Au atom, put in turn into each cell's roomiest void and the roomiest that lies 4.5 Å or more from that, and the lowest way that was found out of the place in which it comes to rest. That can be the site of a host atom, which it has pushed away. These are single hops, often uphill or with neighbours moving too, and not a path across the film.", "method": "Plane-wave PAW DFT in our DFT code, in neutral cells at the host's own lattice, with a Gaussian smearing of 0.1 eV and no vibrational terms. r²SCAN relaxed the atoms to about 0.025 eV/Å, and ran climbing-image elastic bands to 0.06, at the one k-point (¼, ¼, ¼) and without the program's default test that a top has only one unstable direction. Its energies are single points with a search for lower electronic states, on a shifted 2×2×2 mesh, with a smooth cutoff centred on 510 eV, and are extrapolated to no smearing. PBEsol and RPBE have the same structures, scaled to the host's volume in that functional, with no relaxation or search of their own, so a very low barrier can come out negative. They start from r²SCAN's state, or for a foreign guest from V to Ni afresh, with a moment on it.", "search": "The learned potential PET-MAD-S 1.6 let the guest fall, up to six times, to any lower state that it found within 2 Å or behind a barrier under 0.3 eV. It then pulled it in up to 16 directions until it rested in a well 2 Å or more away, and relaxed up to six of those paths. r²SCAN ran up to four of the lowest. From r²SCAN's start, another learned potential then made bands to up to 32 points around the guest, and r²SCAN ran up to three of the lowest. Where r²SCAN met a lower start, both searches proposed again from there, for up to six rounds in all. r²SCAN's lowest band from the last start that moves the guest 1.8 Å or more is given, with any that ends in a well preferred.", "definitions": "The solution energy is the cell's with the guest, less the host's and that of an atom of the guest's element. Where the host relaxed to a lower state once the guest was taken out, that state is the reference (host_settled_by_eV). The barrier is the path's top over its start, and the top over the element is the sum of those two. Any settling of the glass along the path counts in its top and end. Where the guest's resting place includes the chief moves of a still lower state, which the same cell reached once a guest was taken out in another run, that one is the reference (host_settled_in_another_run_by_eV). An element's reference is its crystal, relaxed in each functional: face-centred cubic Au. A rate is (kT/h) exp(−barrier/kT), with that prefactor assumed, for a guest that is already at the start. It ignores the hop back, and so is no rate of diffusion. Neighbours lie within 0.45 Å of the sum of the two covalent radii. Charges and volumes are Bader's, and are null where the program warned of unstable basins at or beside the guest, and for Be, whose charges proved erratic. Moments are Hirshfeld's, and in a host that is otherwise no magnet a small one on the cell alone may be an artefact. atoms_near lists those within 3.6 Å of the guest, by their x, y and z from it in Å. band is at the one k-point, and gives each image's distance of the guest from its start in Å, and its energy in eV. Of the other bands, an unfinished one was usually stopped as too high, so its top is no saddle, and one to no well ends under 0.05 eV below its top. band's_warnings are the program's own codes. estimated_change_at_a_relaxed_volume_eV comes from the pressures and the bulk modulus, and isn't included in any value.", "lab_check": "This missed its check. It rests on three loose measurements of Cu's activation energy, with a mark of 25% on average. The last probably includes the energy of solution, and our mean top over the element is 58% under it. We found no value that we could use for amorphous Ta–N, Ta–Si–N, Ti–Si–N, W–N or a carbide. In 32 scored cases in metallic glasses the same barrier was on average 53% off, and too low in all. So these single hops' barriers and rates shouldn't be taken for those of long-range diffusion. No solution energy was checked.", "known_errors": "Sites differ, so in nitrides and carbides a case's mean solution energy has a standard error of about 0.24 eV (34% of its typical size), and its mean barrier one of 0.23 eV (18%). In other hosts those are 0.16 eV (26%) and 0.18 eV (16%). A missed path leaves a barrier too high, and a missed site leaves a solution energy too high and usually its barrier too low. A settling of the glass that no run exposed counts as binding, and leaves a solution energy too low. The later rounds of the search lowered the first round's top by over 0.1 eV in 161 of 791 voids. In 5% of hops the motion across the top is chiefly the host's, so the barrier of the guest's own step may differ. In 15 cases, a search twice as hard from another seed moved 90 solution energies by a mean of 0.24 eV (31% of their mean size): 22 down and 14 up by over 0.1 eV, and at worst by 2.0. It moved 88 barriers by a mean of 0.29 eV (22% of their mean size): 22 down and 24 up by over 0.1 eV, and at worst by 2.5. It moved those 15 cases' mean barriers by a mean of 0.16 eV (12% of their mean size). Going from the one k-point to the mesh moved 1309 barriers of voids and vacancies by a mean of 0.05 eV (5% of their mean size), and a 3×3×3 mesh then moved 16 voids' barriers by a mean of 0.02 eV (1% of their mean size). VASP's r²SCAN, on the same structures, differed from 23 barriers by a mean of 0.005 eV (0.5% of their mean size). The test of a top's order left 13 voids' barriers unchanged, 12 of them in metallic glasses. Three more, in trial cells of nitrides, gave no comparison, as the repeat found a lower start. No larger cell was tried.", "the_host": {"cells": "3 periodic cells with no surface, chosen from four or five for a low energy and no strong Bragg peak, though so small a cell can be partly ordered or demixed. Learned potentials quenched them from the melt (NEP89, under 1 GPa, at about 100 K/ps; PET-MAD-S 1.6 at about 200 K/ps), with springs to keep hot anions from pairing. The learned PET-MAD-S 1.6 annealed each briefly and kept whichever of 410 or more local disturbances, swaps of unlike atoms among them, lowered it, and r²SCAN relaxed it to about zero stress. Such a glass can still settle further, and a deposited film can be more porous, less pure or crystalline.", "atoms_in_a_cell": {"N": 56, "Si": 16, "W": 40}, "in_r²SCAN_without_spin": {"density_g_cm3": 10.64, "one_cell's_rough_bulk_modulus_GPa": 210, "states_at_the_Fermi_level_per_eV_and_atom": 0.23}}, "over_the_voids": {"solution_energy_eV": {"count": 6, "mean": {"r²SCAN": 1.23, "PBEsol": 1.12, "RPBE": 1.52}, "r²SCAN's_range": [-0.1, 2.38], "r²SCAN's_standard_error": 0.39, "methods'_agreement_beyond_0.05_eV": {"on_each_member's_sign": {"agree": 5, "disagree": 1}, "on_each_pair's_order": {"agree": 14, "disagree": 0, "too_close_to_tell": 1}}}, "barrier_eV": {"count": 6, "mean": {"r²SCAN": 1.36, "PBEsol": 1.2, "RPBE": 1.14}, "r²SCAN's_range": [0.68, 2.22], "r²SCAN's_standard_error": 0.28, "methods'_agreement_beyond_0.05_eV": {"on_each_member's_sign": {"agree": 6, "disagree": 0}, "on_each_pair's_order": {"agree": 13, "disagree": 0, "too_close_to_tell": 2}}}, "top_over_the_element_eV": {"count": 6, "mean": {"r²SCAN": 2.59, "PBEsol": 2.31, "RPBE": 2.65}, "r²SCAN's_range": [2.13, 3.07], "r²SCAN's_standard_error": 0.15, "methods'_agreement_beyond_0.05_eV": {"on_each_member's_sign": {"agree": 6, "disagree": 0}, "on_each_pair's_order": {"agree": 12, "disagree": 2, "too_close_to_tell": 1}}}}, "voids": [{"cell": 1, "solution_energy_eV": {"r²SCAN": 0.9, "PBEsol": 0.91, "RPBE": 1.26}, "barrier_eV": {"r²SCAN": 1.33, "PBEsol": 1.04, "RPBE": 0.99}, "top_over_the_element_eV": {"r²SCAN": 2.22, "PBEsol": 1.96, "RPBE": 2.24}, "end_over_start_eV": {"r²SCAN": 0.53, "PBEsol": 0.23, "RPBE": 0.32}, "log10_of_the_hop's_rate_per_s": {"100 °C": {"r²SCAN": -5.1, "PBEsol": -1.2, "RPBE": -0.4, "spread": 4.7}, "400 °C": {"r²SCAN": 3.2, "PBEsol": 5.3, "RPBE": 5.8, "spread": 2.6}}, "in_r²SCAN": {"start's_distance_from_the_void_Å": 1.7, "at_the_start": {"neighbours": {"N": {"count": 2, "shortest_Å": 2.04, "mean_Å": 2.06}, "W": {"count": 2, "shortest_Å": 3.08, "mean_Å": 3.22}}, "charge_e": 0.36, "volume_Å³": 25.3, "moment_μB": 0.0, "atoms_near": "N -0.09 -1.92 -0.70; N 0.14 1.94 0.72; N -0.48 1.28 -2.48; W -0.18 2.81 -1.25; Si 1.12 -2.24 -1.84; N -0.59 0.49 3.11; N -2.22 2.27 -0.90; W -1.47 -3.03 -0.01; N -1.61 -2.50 1.86; N 1.22 -1.07 -3.14; N -3.50 -0.08 0.63; W 0.41 2.28 2.74"}, "host_atoms_displaced_over_1_Å_at_the_start": {}, "rise_in_the_cell's_pressure_on_insertion_GPa": 0.14, "estimated_change_at_a_relaxed_volume_eV": {"solution_energy": 0.0, "barrier": -0.03}, "at_the_top": {"neighbours": {"N": {"count": 1, "shortest_Å": 2.41, "mean_Å": 2.41}, "Si": {"count": 1, "shortest_Å": 2.73, "mean_Å": 2.73}, "W": {"count": 3, "shortest_Å": 2.58, "mean_Å": 2.83}}, "charge_e": -0.17, "volume_Å³": 23.2, "moment_μB": 0.0, "cell's_moment_μB": 0.7, "atoms_near": "N 2.08 -0.04 -1.22; W -1.80 1.84 -0.20; N -1.52 1.19 1.77; Si 1.38 -1.58 -1.74; N -2.30 0.37 -1.44; W -0.96 -0.10 -2.71; Si 2.73 1.07 0.02; N 1.15 -2.71 -0.41; N 1.96 -0.96 2.05; N 2.00 1.62 1.57; N -0.36 -2.02 -2.21; W 0.16 2.47 1.75; N -1.73 -2.79 0.23; Si -0.50 -3.13 -0.87; N -0.34 3.30 -0.15; W 2.17 -2.56 1.20"}, "moving_most_across_the_top": "the guest", "at_the_end": {"neighbours": {"N": {"count": 2, "shortest_Å": 2.4, "mean_Å": 2.45}, "Si": {"count": 1, "shortest_Å": 2.83, "mean_Å": 2.83}, "W": {"count": 5, "shortest_Å": 2.63, "mean_Å": 2.9}}, "charge_e": -0.29, "volume_Å³": 20.1, "moment_μB": 0.0, "cell's_moment_μB": 0.5}, "jump_Å": 4.23, "neighbours_left_behind": 3, "other_atoms_that_moved_over_1_Å": [], "band": [[0.0, 0.0], [0.6], [1.5, 1.31], [2.1, 1.34], [2.8, 0.98], [3.4, 0.81], [4.1, 0.69], [4.2, 0.54], [4.3, 0.6], [4.3, 0.61], [4.2, 0.54]], "other_bands'_tops_eV": ["1.34", "1.34", "1.76 (unfinished)", "1.77 (unfinished)"], "moved_with_spin": false, "rise_in_the_cell's_pressure_from_start_to_top_GPa": 1.15}}, {"cell": 1, "solution_energy_eV": {"r²SCAN": 1.94, "PBEsol": 1.74, "RPBE": 2.11}, "barrier_eV": {"r²SCAN": 0.68, "PBEsol": 0.69, "RPBE": 0.52}, "top_over_the_element_eV": {"r²SCAN": 2.62, "PBEsol": 2.43, "RPBE": 2.62}, "end_over_start_eV": {"r²SCAN": 0.55, "PBEsol": 0.48, "RPBE": 0.34}, "log10_of_the_hop's_rate_per_s": {"100 °C": {"r²SCAN": 3.7, "PBEsol": 3.6, "RPBE": 5.9, "spread": 2.3}, "400 °C": {"r²SCAN": 8.1, "PBEsol": 8.0, "RPBE": 9.3, "spread": 1.3}}, "in_r²SCAN": {"start's_distance_from_the_void_Å": 0.8, "at_the_start": {"neighbours": {"N": {"count": 2, "shortest_Å": 2.28, "mean_Å": 2.38}, "Si": {"count": 1, "shortest_Å": 2.3, "mean_Å": 2.3}, "W": {"count": 2, "shortest_Å": 2.73, "mean_Å": 3.02}}, "charge_e": -0.64, "volume_Å³": 23.1, "moment_μB": 0.0, "atoms_near": "N 2.03 0.04 -1.04; Si -1.86 -0.92 -0.98; N 1.06 1.22 1.89; W -0.88 1.37 2.20; N -0.63 2.06 -1.92; Si 1.62 -1.06 -2.23; N -2.29 1.69 0.95; Si -1.75 2.38 -0.61; N -1.30 -2.58 -0.91; N 1.51 -1.94 1.80; N 1.66 -2.51 -1.28; Si -0.80 0.79 -3.10; W 2.91 -1.52 0.37; N -2.05 -0.33 -2.62; Si 2.64 1.70 1.19; N 0.43 -0.52 -3.38; N -3.39 -0.85 -0.10; Si -1.46 -3.06 0.86; Si 2.69 1.46 -1.76; N 3.41 0.18 1.02"}, "host_atoms_displaced_over_1_Å_at_the_start": {}, "rise_in_the_cell's_pressure_on_insertion_GPa": 1.35, "estimated_change_at_a_relaxed_volume_eV": {"solution_energy": -0.03, "barrier": -0.08}, "at_the_top": {"neighbours": {"N": {"count": 1, "shortest_Å": 2.48, "mean_Å": 2.48}, "Si": {"count": 1, "shortest_Å": 2.31, "mean_Å": 2.31}, "W": {"count": 4, "shortest_Å": 2.7, "mean_Å": 2.93}}, "charge_e": -0.65, "volume_Å³": 23.1, "moment_μB": 0.0, "atoms_near": "Si -1.02 -2.02 -0.47; N 2.30 -0.61 0.70; W -0.29 2.47 1.04; N -0.79 -1.42 -2.20; W 1.53 0.65 2.35; N -1.42 2.50 -0.51; N -0.61 1.33 2.54; W 0.69 -2.43 1.54; N 1.63 2.39 0.72; N 0.38 -0.97 2.86; N 0.47 -3.06 -0.68; W -1.61 -0.82 2.64; N -2.94 0.24 -1.34; Si -1.89 -0.17 -2.65; Si 0.76 -2.33 -2.23; N 2.48 1.19 -2.14; N 2.09 -1.34 -2.47; W 3.40 -0.21 -0.85"}, "moving_most_across_the_top": "the guest", "at_the_end": {"neighbours": {"Si": {"count": 1, "shortest_Å": 2.29, "mean_Å": 2.29}, "W": {"count": 4, "shortest_Å": 2.65, "mean_Å": 2.76}}, "charge_e": -0.76, "volume_Å³": 22.4, "moment_μB": 0.0}, "jump_Å": 2.21, "neighbours_left_behind": 4, "other_atoms_that_moved_over_1_Å": [], "band": [[0.0, 0.0], [0.7, 0.16], [1.0, 0.22], [1.0, 0.13], [1.2, 0.42], [1.7, 0.63], [2.2, 0.47]], "other_bands'_tops_eV": ["0.68", "0.80 (unfinished)", "1.74 (unfinished)"], "moved_with_spin": false, "rise_in_the_cell's_pressure_from_start_to_top_GPa": 1.14}}, {"cell": 2, "solution_energy_eV": {"r²SCAN": -0.1, "PBEsol": -0.03, "RPBE": 0.26}, "barrier_eV": {"r²SCAN": 2.22, "PBEsol": 2.04, "RPBE": 2.02}, "top_over_the_element_eV": {"r²SCAN": 2.13, "PBEsol": 2.02, "RPBE": 2.29}, "end_over_start_eV": {"r²SCAN": 1.63, "PBEsol": 1.31, "RPBE": 1.29}, "log10_of_the_hop's_rate_per_s": {"100 °C": {"r²SCAN": -17.2, "PBEsol": -14.7, "RPBE": -14.4, "spread": 2.8}, "400 °C": {"r²SCAN": -3.5, "PBEsol": -2.1, "RPBE": -2.0, "spread": 1.5}}, "in_r²SCAN": {"start's_distance_from_the_void_Å": 0.9, "at_the_start": {"neighbours": {"N": {"count": 1, "shortest_Å": 2.17, "mean_Å": 2.17}, "W": {"count": 5, "shortest_Å": 2.71, "mean_Å": 2.95}}, "charge_e": -0.27, "volume_Å³": 21.5, "moment_μB": 0.0, "cell's_moment_μB": 0.6, "atoms_near": "N -0.72 1.96 -0.61; W -0.07 -2.55 0.93; W 2.27 -0.79 1.28; N -2.15 -1.56 0.77; N 1.24 -0.47 -2.48; W 2.16 1.87 0.44; N 0.70 2.23 1.81; N 0.68 -1.38 2.61; Si -2.41 1.68 -0.84; N 0.25 -2.87 -1.04; W 1.01 0.69 2.89; N 3.24 0.22 -0.28; W -1.80 -2.52 -1.05; N -2.92 1.33 0.80; Si 0.22 2.81 -1.78; N -2.80 0.42 -1.93; Si 1.31 -2.25 -2.23; Si -3.34 -0.29 1.27"}, "host_atoms_displaced_over_1_Å_at_the_start": {}, "rise_in_the_cell's_pressure_on_insertion_GPa": 1.26, "estimated_change_at_a_relaxed_volume_eV": {"solution_energy": -0.02, "barrier": 0.0}, "at_the_top": {"neighbours": {"N": {"count": 1, "shortest_Å": 2.26, "mean_Å": 2.26}, "Si": {"count": 1, "shortest_Å": 2.56, "mean_Å": 2.56}, "W": {"count": 4, "shortest_Å": 2.54, "mean_Å": 3.09}}, "charge_e": -0.17, "volume_Å³": 21.3, "moment_μB": 0.0, "atoms_near": "N -1.98 0.75 -0.78; W 2.11 0.11 1.41; N 0.29 1.43 -2.09; Si -2.38 -0.89 -0.24; N 1.88 1.76 0.30; N -1.21 -2.18 -0.81; Si -1.38 1.12 -2.39; N 1.85 -2.10 1.24; Si 0.59 -2.05 2.38; W 0.65 3.09 -0.71; W -1.84 2.66 0.24; N -1.04 -2.42 1.98; W 0.99 -3.14 -0.48; N 0.87 -0.54 3.18; Si -2.43 -1.37 2.10; W 3.21 -1.35 -0.29"}, "moving_most_across_the_top": "the guest", "at_the_end": {"neighbours": {"N": {"count": 1, "shortest_Å": 2.26, "mean_Å": 2.26}, "Si": {"count": 1, "shortest_Å": 2.65, "mean_Å": 2.65}, "W": {"count": 5, "shortest_Å": 2.56, "mean_Å": 2.91}}, "charge_e": -0.39, "volume_Å³": 20.2, "moment_μB": 0.0}, "jump_Å": 2.89, "neighbours_left_behind": 5, "other_atoms_that_moved_over_1_Å": [], "band": [[0.0, 0.0], [0.5, 0.46], [1.2, 1.61], [1.9, 2.25], [2.3, 2.05], [2.8, 1.74], [2.9, 1.65]], "other_bands'_tops_eV": ["2.25", "2.25", "3.15 (unfinished)", "3.50 (unfinished)", "3.55 (unfinished)"], "moved_with_spin": false, "rise_in_the_cell's_pressure_from_start_to_top_GPa": 0.03}}, {"cell": 2, "solution_energy_eV": {"r²SCAN": 1.74, "PBEsol": 1.79, "RPBE": 2.09}, "barrier_eV": {"r²SCAN": 1.07, "PBEsol": 0.78, "RPBE": 0.89}, "top_over_the_element_eV": {"r²SCAN": 2.81, "PBEsol": 2.57, "RPBE": 2.98}, "end_over_start_eV": {"r²SCAN": 1.0, "PBEsol": 0.68, "RPBE": 0.8}, "log10_of_the_hop's_rate_per_s": {"100 °C": {"r²SCAN": -1.5, "PBEsol": 2.3, "RPBE": 0.9, "spread": 3.8}, "400 °C": {"r²SCAN": 5.1, "PBEsol": 7.3, "RPBE": 6.5, "spread": 2.2}}, "in_r²SCAN": {"start's_distance_from_the_void_Å": 1.2, "at_the_start": {"neighbours": {"N": {"count": 1, "shortest_Å": 2.24, "mean_Å": 2.24}, "Si": {"count": 2, "shortest_Å": 2.25, "mean_Å": 2.53}, "W": {"count": 5, "shortest_Å": 2.71, "mean_Å": 3.06}}, "charge_e": null, "moment_μB": 0.0, "atoms_near": "N 0.25 -0.55 -2.15; Si -1.21 0.46 1.84; N 1.97 -1.64 0.37; N -0.07 2.05 -1.65; W 1.56 -0.63 2.12; Si -0.83 0.80 -2.55; W -2.83 0.79 0.00; W 2.43 -0.83 -1.46; Si 1.48 2.37 -0.98; N -0.45 -3.05 -0.35; N 2.59 1.10 -1.33; N -2.88 -1.25 0.24; N -0.39 -0.78 3.03; N -2.43 0.63 -1.93; N 0.88 3.05 0.47; W -1.16 3.06 -0.26; W -0.60 -2.44 -2.29"}, "host_atoms_displaced_over_1_Å_at_the_start": {"N": 1, "W": 1}, "rise_in_the_cell's_pressure_on_insertion_GPa": 1.31, "estimated_change_at_a_relaxed_volume_eV": {"solution_energy": -0.03, "barrier": 0.0}, "at_the_top": {"neighbours": {"N": {"count": 3, "shortest_Å": 2.06, "mean_Å": 2.31}, "Si": {"count": 1, "shortest_Å": 2.6, "mean_Å": 2.6}, "W": {"count": 4, "shortest_Å": 2.68, "mean_Å": 2.83}}, "charge_e": null, "moment_μB": 0.0, "cell's_moment_μB": 0.6, "atoms_near": "N 0.21 -1.37 -1.53; N -2.21 0.49 -0.81; N 0.23 1.14 2.16; Si -0.13 2.53 0.58; W 2.10 1.30 1.05; N 2.60 0.26 -0.69; W -0.18 -0.87 2.59; N -2.15 -0.87 1.66; W -2.15 -1.32 -1.49; W 2.13 -1.72 -1.10; N -1.89 -2.68 -0.16; N 0.95 1.15 -3.08; W 0.02 -0.67 -3.37; W -3.10 0.92 1.20; W -2.14 2.56 -0.90; Si -0.46 -3.46 0.47; N -0.26 -2.89 2.09"}, "moving_most_across_the_top": "the guest", "at_the_end": {"neighbours": {"N": {"count": 2, "shortest_Å": 2.02, "mean_Å": 2.14}, "Si": {"count": 1, "shortest_Å": 2.83, "mean_Å": 2.83}, "W": {"count": 4, "shortest_Å": 2.61, "mean_Å": 2.77}}, "charge_e": null, "moment_μB": 0.0, "cell's_moment_μB": 0.6}, "jump_Å": 2.38, "neighbours_left_behind": 6, "other_atoms_that_moved_over_1_Å": [], "band": [[0.0, 0.0], [0.3, 0.11], [0.8, 0.52], [1.3, 0.78], [1.6, 0.75], [1.9, 0.94], [2.1, 1.07], [2.4, 1.02]], "other_bands'_tops_eV": ["1.07", "1.35", "1.35 (unfinished)", "1.36 (unfinished)", "2.15 (unfinished)"], "moved_with_spin": false, "rise_in_the_cell's_pressure_from_start_to_top_GPa": 0.1}}, {"cell": 3, "doubts": ["Some of these results are doubtful; see the notes after them."], "solution_energy_eV": {"r²SCAN": 0.51, "PBEsol": 0.4, "RPBE": 0.88}, "barrier_eV": {"r²SCAN": 2.19, "PBEsol": 1.99, "RPBE": 1.92}, "top_over_the_element_eV": {"r²SCAN": 2.69, "PBEsol": 2.39, "RPBE": 2.8}, "end_over_start_eV": {"r²SCAN": 1.55, "PBEsol": 1.61, "RPBE": 1.57}, "log10_of_the_hop's_rate_per_s": {"100 °C": {"r²SCAN": -16.6, "PBEsol": -14.0, "RPBE": -13.0, "spread": 3.6}, "400 °C": {"r²SCAN": -3.2, "PBEsol": -1.8, "RPBE": -1.2, "spread": 2.0}}, "host_settled_in_another_run_by_eV": {"r²SCAN": 0.17}, "in_r²SCAN": {"start's_distance_from_the_void_Å": 1.4, "at_the_start": {"neighbours": {"N": {"count": 1, "shortest_Å": 2.44, "mean_Å": 2.44}, "W": {"count": 5, "shortest_Å": 2.7, "mean_Å": 3.04}}, "charge_e": -0.37, "volume_Å³": 25.0, "moment_μB": 0.0, "atoms_near": "N 2.14 0.54 1.04; W -2.05 -0.47 -1.69; W -0.34 -2.15 1.76; N 2.16 -0.37 -1.93; N -1.96 0.87 2.14; W 3.07 -0.67 -0.32; W -3.09 0.08 0.84; N -0.50 -0.72 -3.09; N 0.77 1.88 -2.61; W -0.91 2.75 -1.65; N -2.46 -1.71 1.67; Si 2.45 2.24 0.98; N -2.03 1.37 -2.61; W 2.47 -1.10 2.37"}, "host_atoms_displaced_over_1_Å_at_the_start": {"N": 2}, "rise_in_the_cell's_pressure_on_insertion_GPa": 1.04, "estimated_change_at_a_relaxed_volume_eV": {"solution_energy": -0.03, "barrier": -0.04}, "at_the_top": {"neighbours": {"N": {"count": 1, "shortest_Å": 2.28, "mean_Å": 2.28}, "W": {"count": 5, "shortest_Å": 2.59, "mean_Å": 2.95}}, "charge_e": -0.44, "volume_Å³": 24.9, "moment_μB": 0.0, "atoms_near": "N -0.71 -1.21 1.80; W 0.08 1.21 -2.29; W -1.98 -1.98 0.54; W 0.74 1.97 1.98; W -2.48 -0.25 -1.70; N -0.88 -0.53 -2.87; N -3.10 -0.01 0.40; N -1.26 1.39 2.50; N 2.65 1.19 1.65; Si -2.69 1.31 1.53; W -0.40 3.37 0.04; W -1.09 -2.56 -2.06; W -0.27 -0.10 3.47; N 1.83 -0.05 -2.97; W 2.40 2.58 -0.06; N -2.45 2.58 0.36"}, "moving_most_across_the_top": "N, 4.0 Å from the guest", "at_the_end": {"neighbours": {"N": {"count": 1, "shortest_Å": 2.26, "mean_Å": 2.26}, "W": {"count": 6, "shortest_Å": 2.6, "mean_Å": 2.96}}, "charge_e": -0.42, "volume_Å³": 24.0, "moment_μB": 0.0}, "jump_Å": 2.45, "neighbours_left_behind": 4, "other_atoms_that_moved_over_1_Å": ["N 2.7", "Si 1.0"], "band": [[0.0, 0.0], [1.1, 0.51], [1.8, 0.85], [2.0, 1.34], [2.2, 1.7], [2.0, 1.24], [2.0, 1.08], [2.2, 1.71], [2.3, 2.12], [2.4, 2.04], [2.5, 1.52]], "other_bands'_tops_eV": ["2.64 (unfinished)"], "moved_with_spin": false, "rise_in_the_cell's_pressure_from_start_to_top_GPa": 0.65}, "notes_on_the_results": {"doubts": ["The motion across the top is chiefly that of other atoms, so the barrier of the hopping atom's own step may differ."]}}, {"cell": 3, "doubts": ["Some of these results are doubtful; see the notes after them."], "solution_energy_eV": {"r²SCAN": 2.38, "PBEsol": 1.88, "RPBE": 2.5}, "barrier_eV": {"r²SCAN": 0.69, "PBEsol": 0.63, "RPBE": 0.49}, "top_over_the_element_eV": {"r²SCAN": 3.07, "PBEsol": 2.51, "RPBE": 2.99}, "end_over_start_eV": {"r²SCAN": 0.36, "PBEsol": 0.35, "RPBE": 0.08}, "log10_of_the_hop's_rate_per_s": {"100 °C": {"r²SCAN": 3.5, "PBEsol": 4.4, "RPBE": 6.3, "spread": 2.8}, "400 °C": {"r²SCAN": 7.9, "PBEsol": 8.4, "RPBE": 9.5, "spread": 1.6}}, "host_settled_by_eV": {"r²SCAN": 0.78}, "in_r²SCAN": {"start's_distance_from_the_void_Å": 0.3, "at_the_start": {"neighbours": {"N": {"count": 2, "shortest_Å": 2.39, "mean_Å": 2.42}, "Si": {"count": 3, "shortest_Å": 2.72, "mean_Å": 2.79}, "W": {"count": 3, "shortest_Å": 2.73, "mean_Å": 2.93}}, "charge_e": -0.11, "volume_Å³": 19.0, "moment_μB": 0.0, "atoms_near": "N -0.71 -2.23 -0.44; N 1.22 -1.64 1.34; N -1.33 1.71 1.45; N -1.89 0.95 -1.59; Si -0.63 0.30 -2.62; W 1.88 1.75 -0.92; Si 2.40 -1.39 -0.03; W 0.69 2.36 1.37; Si -0.20 -2.64 1.13; N 2.35 1.27 1.13; N 0.09 2.89 -0.48; N 2.65 -0.15 -1.29; N 0.35 -1.14 -2.81; Si 0.42 -2.53 -1.74; N 0.74 1.38 -2.71; W -2.24 2.36 -0.13; N -0.41 -0.34 3.24; Si 1.15 -1.03 2.98; Si -1.57 0.86 2.93; Si -2.43 -2.44 -0.77"}, "host_atoms_displaced_over_1_Å_at_the_start": {}, "rise_in_the_cell's_pressure_on_insertion_GPa": 0.49, "estimated_change_at_a_relaxed_volume_eV": {"solution_energy": -0.02, "barrier": -0.08}, "at_the_top": {"neighbours": {"N": {"count": 4, "shortest_Å": 2.22, "mean_Å": 2.37}, "Si": {"count": 3, "shortest_Å": 2.8, "mean_Å": 2.83}, "W": {"count": 3, "shortest_Å": 2.72, "mean_Å": 2.89}}, "charge_e": 0.2, "volume_Å³": 18.6, "moment_μB": 0.0, "atoms_near": "N 0.51 1.88 1.06; N 0.86 -2.04 -0.89; N -0.07 1.18 -2.09; N -1.85 -1.63 -0.04; W -0.43 2.62 -0.57; Si 0.17 1.06 2.58; Si 1.53 -2.28 0.68; Si -0.90 -2.40 -1.25; W -2.03 0.45 -2.04; N 0.19 -2.37 1.73; N -1.32 0.23 2.68; W -1.71 -1.61 1.92; N 2.84 -1.11 0.81; N 1.29 -0.13 2.93; N -1.45 -1.53 -2.63; Si 1.14 0.54 -3.14; W -3.56 -0.48 0.15"}, "moving_most_across_the_top": "the guest", "at_the_end": {"neighbours": {"N": {"count": 3, "shortest_Å": 2.28, "mean_Å": 2.39}, "Si": {"count": 2, "shortest_Å": 2.8, "mean_Å": 2.81}, "W": {"count": 5, "shortest_Å": 2.59, "mean_Å": 2.7}}, "charge_e": -0.24, "volume_Å³": 18.1, "moment_μB": 0.0}, "jump_Å": 2.95, "neighbours_left_behind": 7, "other_atoms_that_moved_over_1_Å": [], "band": [[0.0, 0.0], [0.0, 0.07], [0.5, 0.09], [1.1, 0.29], [1.8], [2.5, 0.4], [3.0, 0.21]], "other_bands'_tops_eV": ["0.58", "0.67", "4.69 (unfinished)", "5.00 (unfinished)"], "moved_with_spin": false, "rise_in_the_cell's_pressure_from_start_to_top_GPa": 1.11}, "notes_on_the_results": {"doubts": ["The host settled by 0.8 eV around this guest, so its cell is no longer quite the one that other guests met."]}}], "run_times": ["a search for paths on the learned potential PET-MAD-S 1.6 (113 atoms): 3,717 s on 16 vCPUs (AMD EPYC).", "r²SCAN relaxations and elastic bands in our DFT code, for a guest in a void, 19 runs (113 atoms): 24 to 97 s each on one H100.", "searches for saddles and their ends with a learned potential, and not DFT, 9 runs (113 atoms): 43 to 193 s each on one shared H100.", "searches for lower electronic states, and single points in r²SCAN, PBEsol and RPBE, in our DFT code, 8 runs (112 to 113 atoms): 33 to 122 s each on one H100.", "a search for paths on the learned potential PET-MAD-S 1.6, 5 runs (113 atoms): 1,294 to 1,855 s each on 4 vCPUs (AMD EPYC, Intel Xeon).", "r²SCAN relaxation of an element's crystal in our DFT code (1 atoms): 7 s on 8 vCPUs (AMD EPYC).", "PBEsol relaxation of an element's crystal in our DFT code (1 atoms): 7 s on 8 vCPUs (AMD EPYC).", "RPBE relaxation of an element's crystal in our DFT code (1 atoms): 7 s on 8 vCPUs (AMD EPYC).", "searches for lower electronic states, and single points in r²SCAN, PBEsol and RPBE, in our DFT code, 2 runs (112 atoms): 36 to 47 s each on one H200."]}